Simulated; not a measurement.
{"formula": "RbNaPdAs", "space_group": "P2_1/m", "property": "band gap", "method": {"name": "HSE06, without phonons or spin–orbit coupling", "program": "dft", "known_error": "In our tests HSE06 closed several narrow gaps, of up to 0.3 eV, and an optical one of 0.75 eV. A zero can also be false where the real crystal has a lower symmetry."}, "caution": "The crystal's structure or ground state is in some doubt; see the notes after the results.", "structure": {"cell": {"a": 5.688, "b": 5.549, "c": 6.968, "beta": 108.72}, "sites": [["Rb", "2e", 0.4293, 0.25, 0.827], ["Na", "2e", 0.7992, 0.25, 0.5363], ["Pd", "2a", 0, 0, 0], ["As", "2e", 0.1848, 0.25, 0.2971]], "relaxed_in": "r²SCAN+rVV10", "starting_structure": "a calculated one from the Open Quantum Materials Database"}, "values": {"band_gap_eV": 0.0, "sizes_of_the_largest_moments_within_atomic_spheres_μB": {"Pd": 0.17, "As": 0.14}}, "ground_state": {"method": "r²SCAN+rVV10", "program": "dft", "energy_above_hull_meV_per_atom": 73, "band_gap_eV": 0.0, "magnetic_order": "ferromagnetic", "kind_of_order_is_decided_in_this_method": false}, "notes_on_the_results": {"notes": ["Neither spin has a gap at the Fermi level in HSE06.", "The remaining notes are on the crystal's structure and ground state.", "The magnetic order is undecided, since the lowest states are too close to rank with confidence. DFT often gives a metal weak moments that the real one lacks, so this one's may not be real."]}, "run_times": {"this_property": ["HSE06 single point with band energies (8 atoms, 80 k-points, bands at 5 k-points, spin-polarised): 53 s on 16 vCPUs (Intel Xeon)."]}}